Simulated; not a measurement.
{"formula": "Ti3TaRh2", "space_group": "P4/mmm", "property": "electric field gradients and quadrupole couplings", "method": {"name": "r²SCAN", "program": "dft", "known_error": "In our tests on 74 crystals, 83 quadrupole couplings of various elements lay typically 10% from the measured ones, and within 25% four times in five, though small ones can be far off."}, "notes": ["The gradients are for atoms at rest. Vzz is the tensor's principal value of largest size. A coupling is the size of eQVzz/h, for the isotope's tabulated quadrupole moment Q (Stone, IAEA, INDC(NDS)-0833, 2021). A site's number counts its element's sites in the structure's order.", "Spin–orbit coupling is left out, which can move the gradients at and beside Ta. In our tests it moved some heavy elements' by next to nothing, and Bi's in Bi₂Se₃ by over half."], "caution": "Some of these results are doubtful; see the notes after them.", "structure": {"cell": {"a": 3.115, "c": 9.628}, "sites": [["Ti", "1a", 0, 0, 0], ["Ti", "2g", 0, 0, 0.3206], ["Ta", "1d", 0.5, 0.5, 0.5], ["Rh", "2h", 0.5, 0.5, 0.1545]], "relaxed_in": "r²SCAN", "starting_structure": "a calculated one from the Alexandria database"}, "values": {"sites": {"Ti1": {"Vzz_1e21_V_per_m2": 0.85, "asymmetry": 0.0, "Vzz_axis": "along c", "isotope": "49Ti", "quadrupole_coupling_size_MHz": 5.1, "highest_NQR_line_MHz": 1.09}, "Ti2": {"Vzz_1e21_V_per_m2": 0.27, "asymmetry": 0.0, "Vzz_axis": "along c", "isotope": "49Ti", "quadrupole_coupling_size_MHz": 1.6, "highest_NQR_line_MHz": 0.344}, "Ta": {"Vzz_1e21_V_per_m2": 27.9, "asymmetry": 0.0, "isotope": "181Ta", "quadrupole_coupling_size_MHz": 2139, "highest_NQR_line_MHz": 458}, "Rh": {"Vzz_1e21_V_per_m2": -5.76, "asymmetry": 0.0}}}, "ground_state": {"method": "r²SCAN", "program": "dft", "energy_above_hull_meV_per_atom": 39, "magnetic_order": "none"}, "notes_on_the_results": {"notes": ["At Ti2, a coarser mesh of k-points changes the gradient by 16%.", "At Ta and Rh, a coarser mesh of k-points may change the gradient by up to a quarter, or by 0.04 × 10²¹ V/m² where it is small."]}, "run_times": {"this_property": ["r²SCAN single point with electric field gradients (6 atoms, 4,056 k-points): 7 s on 16 vCPUs (AMD EPYC).", "r²SCAN single point with electric field gradients (6 atoms, 2,000 k-points): 38 s on 4 vCPUs (Intel Xeon).", "Together these used 4.4 vCPU-minutes."]}}